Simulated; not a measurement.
{"formula": "C13H9N3O2", "space_group": "P2_1", "property": "effective masses", "method": {"name": "r²SCAN+rVV10 without spin–orbit coupling or phonons, as the bare bands' conductivity masses, averaged over each edge's carriers at 300 K", "program": "The DFT code and BoltzTraP2 26.3.1", "known_error": "We have no test on crystals of molecules or on bands as narrow as its electrons', whose masses depend strongly on the functional, and whose real carriers often hop as small polarons."}, "notes": ["A carrier's mass is the harmonic mean over directions.", "The distance to the next band is the least at one k-point, among the states within 0.1 eV of the edge.", "A density-of-states mass gives the effective density of states at 300 K, and can lie under the conductivity mass where a band isn't parabolic.", "Values are capped at 50 mₑ. A heavier mass is only rough, and the interpolation's noise can make it far too light.", "Coordinates of k are in the reciprocal axes of the conventional cell."], "caution": "The crystal's structure or ground state is in some doubt; see the notes after the results.", "values": {"electron_mass_mₑ": 20, "electron_masses_by_direction_mₑ": {"along b": 12, "at 7° from the normal to the bc plane": 21, "at 7° from c": "over 50"}, "electron_density_of_states_mass_mₑ": 11, "effective_density_of_conduction_states_at_300_K_per_cm3": 9.3e+20, "conduction_bottom_at": "zone-boundary point k = (0.5, 0, −0.5)", "distance_to_the_next_conduction_band_eV": 0.0, "hole_mass_mₑ": 2.1, "hole_masses_by_direction_mₑ": {"at 4° from the normal to the ab plane": 1.5, "along b": 1.9, "at 4° from a": 4.0}, "hole_density_of_states_mass_mₑ": 2.0, "effective_density_of_valence_states_at_300_K_per_cm3": 7.3e+19, "valence_top_at": "Γ", "distance_to_the_next_valence_band_eV": 0.38}, "structure": {"cell": {"a": 7.477, "b": 7.032, "c": 9.941, "beta": 103.02}, "sites": [["C", "2a", 0.0114, -0.0004, 0.01], ["C", "2a", 0.0281, 0.5874, 0.4214], ["C", "2a", 0.0601, 0.5, 0.3011], ["C", "2a", 0.048, 0.9683, 0.1514], ["C", "2a", 0.1423, 0.9586, 0.9344], ["C", "2a", 0.1623, 0.1318, 0.6115], ["C", "2a", 0.1736, 0.6176, 0.5354], ["C", "2a", 0.2194, 0.9032, 0.2214], ["C", "2a", 0.2333, 0.4325, 0.2936], ["C", "2a", 0.312, 0.8873, 0.0061], ["C", "2a", 0.3468, 0.5583, 0.5263], ["C", "2a", 0.353, 0.8643, 0.1485], ["C", "2a", 0.3752, 0.4658, 0.4073], ["H", "2a", 0.0588, 0.4976, 0.7936], ["H", "2a", 0.1187, 0.5598, 0.0422], ["H", "2a", 0.1522, 0.6873, 0.6276], ["H", "2a", 0.2427, 0.2008, 0.5479], ["H", "2a", 0.2586, 0.3606, 0.2034], ["H", "2a", 0.2485, 0.8797, 0.332], ["H", "2a", 0.4617, 0.5817, 0.6128], ["H", "2a", 0.4869, 0.8089, 0.1983], ["H", "2a", 0.512, 0.4194, 0.4032], ["O", "2a", 0.401, 0.7318, 0.8279], ["O", "2a", 0.3881, 0.3586, 0.0115], ["N", "2a", 0.1063, 1.0008, 0.7932], ["N", "2a", 0.2406, 0.0822, 0.7387], ["N", "2a", 0.4511, 0.8234, 0.9344]], "relaxed_in": "r²SCAN+rVV10", "starting_structure": "a measured one from the Crystallography Open Database"}, "ground_state": {"method": "r²SCAN+rVV10", "program": "dft", "energy_above_hull_meV_per_atom": 371, "magnetic_order": "none"}, "notes_on_the_results": {"notes": ["Electrons, whose edge lies at the zone-boundary point k = (0.5, 0, −0.5): 11.5 mₑ along b, 20.7 at 7° from the normal to the bc plane and 64 at 7° from c, with a harmonic mean of 19.9. Their density-of-states mass, with all bands and valleys, is 11.1 mₑ. At the edge's own wavevector, the next band lies 0.23 eV higher. Among the states within 0.1 eV of the edge, that vertical distance falls to zero.", "The remaining notes are on the crystal's structure and ground state.", "In our tests on crystals of molecules, so narrow a gap in r²SCAN+rVV10 was typically 25 to 40% narrower than HSE06's, which may itself be too narrow."]}, "run_times": {"this_property": ["r²SCAN+rVV10 single point with band energies, 6 runs (54 atoms, 18 k-points): from 10 s (bands at 1 k-point) to 2.0 min (bands at 171 k-points) on 16 vCPUs, summing to 5.8 min.", "BoltzTraP2, band interpolation and Boltzmann transport (54 atoms, 4 bands, 379 irreducible k-points): 3 s on 4 vCPUs (Intel Xeon).", "Together these used 93 vCPU-minutes."]}}